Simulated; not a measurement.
{"formula": "LaNi2Zn3", "space_group": "P6/mmm", "property": "orbital make-up of the electronic states", "method": {"name": "r²SCAN, with Löwdin's projections of the states", "program": "our DFT code", "known_error": "In our tests on 61 crystals, our DFT code and VASP agreed within 0.05 eV on a centre and 1 point on a share nine times in ten, but another choice of orbitals often changes a share by 10 to 60% of itself, and typically moves a centre by 0.1 eV, or by 0.3 for an early metal's d and 0.7 for a metal's p."}, "notes": ["Our DFT code projects the states on free atoms' orbitals, made orthogonal by Löwdin's method, and our own script averages over energy, so counts and shares are approximate.", "A shell's centre is the mean energy of the middle 80% of its filled states, over all its element's atoms, and its marks are the means around their 10% and 90% points. Its count includes its share of the bonds, so a formally empty shell has one too.", "In our tests against measurement (in arXiv:1505.05245 and arXiv:2007.11150), r²SCAN put the d states of Zn and Cd 1.6 to 3.2 eV too high.", "Energies are from the Fermi level, and states are counted down to −12 eV, or −17 for La 5d and Zn 3d. A shell may have gaps between its marks, so its centre is a mean and needn't be a level. Weight in a distant band can pull a mark far out, and the centre too.", "Densities of states are of both spins, and are converged to about 5%, except beside narrow peaks and in dips. Those at the Fermi level are averaged over about 0.1 eV, so beside a steep edge they take in its tail.", "The rest of the states lies in shells that aren't named, such as most elements' outer s, or in no orbital, as between the atoms. Most metals' empty p shells aren't projected on, so their neighbours' counts and shares take in part of that weight.", "The d shell of La is wide enough to take in part of the neighbours' states, so its weight in the filled states and at the Fermi level can be too high.", "The f shell of La is empty in the free atom, so its count is mixed in from other states, and its weight in the filled states and at the Fermi level depends much on the projection."], "caution": "The crystal's structure or ground state is in some doubt; see the notes after the results.", "values": {"filled_shells": {"La 5d": {"electrons_per_atom": 2.8, "centre_eV": -2.38, "lower_mark_eV": -6.4, "upper_mark_eV": -0.3}, "La 4f": {"electrons_per_atom": 0.2, "centre_eV": -1.75, "lower_mark_eV": -4.8, "upper_mark_eV": -0.2}, "Ni 3d": {"electrons_per_atom": 9.0, "centre_eV": -1.67, "lower_mark_eV": -2.7, "upper_mark_eV": -0.9}, "Zn 3d": {"electrons_per_atom": 10.0, "centre_eV": -7.42, "lower_mark_eV": -7.9, "upper_mark_eV": -7.0}}, "states_at_the_fermi_level_per_eV_per_atom": 0.67, "mean_states_per_eV_per_atom_in_ranges_from_the_fermi_level": {"−1.5 to 0 eV": 1.13, "−0.3 to 0 eV": 0.6, "0 to 0.3 eV": 0.69, "0 to 1.5 eV": 0.51}, "shares_at_the_fermi_level_percent": {"Ni 3d": 33, "La 5d": 32, "La 4f": 2, "Zn 3d": 1, "the rest": 32}, "states_at_the_fermi_level_per_eV_per_atom_of_its_element": {"La 5d": 1.27, "La 4f": 0.092, "Ni 3d": 0.65, "Zn 3d": 0.015}}, "structure": {"cell": {"a": 5.266, "c": 4.031}, "sites": [["La", "1a", 0, 0, 0], ["Ni", "2c", "1/3", "2/3", 0], ["Zn", "3g", 0.5, 0, 0.5]], "relaxed_in": "r²SCAN", "starting_structure": "a calculated one from the Materials Project"}, "ground_state": {"method": "r²SCAN", "program": "our DFT code", "energy_above_hull_meV_per_atom": 14, "magnetic_order": "none"}, "notes_on_the_results": {"notes": ["Within 1.5 eV of the Fermi level the density of states, per eV and atom and averaged over about 0.1 eV, is highest (2.58) at −1.30 eV. It stays above half of that from −2.28 to −0.93 eV, which reaches beyond those 1.5 eV. Within 1.5 eV of the Fermi level it is lowest (0.28) at the upper end of that range.", "The remaining notes are on the crystal's structure and ground state.", "The crystal lies 14 meV per atom above another structure of this formula, one built by analogy with a form of CaNi₂Zn₃, in space group P6/mmm too but with its atoms arranged differently."]}, "run_times": {"this_property": ["Our DFT code, r²SCAN single point with density of states (6 atoms, 576 k-points, 3,600-point k-mesh for the density of states): 31 s on 4 vCPUs (AMD EPYC)."]}}